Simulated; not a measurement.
{"formula": "ZnFe2F6", "space_group": "P4_2/mnm", "property": "lattice thermal conductivity", "of": {"temperature_K": 300}, "method": {"name": "the phonons' Boltzmann equation with three-phonon, four-phonon and isotope scattering but none by spins, and wave-like tunnelling between branches, on forces from r²SCAN+U", "program": "The DFT code, phono3py 4.13 and FourPhonon 1.3, with our own scripts for the force constants", "known_error": "In our test of r²SCAN near 300 K on 44 crystals that are bonded in three dimensions, it lay typically 13% above single crystals' measured values and 50% above polycrystals', and one in ten was off by a factor of 2. None of those was a metal or a magnet, or held hydrogen."}, "notes": ["The crystal is taken as perfectly ordered, and any mixing of its elements on one kind of site, as in a solid solution, would usually lower the conductivity, and greatly if their masses differ widely.", "The conductivity is a mean over directions, for the perfect lattice as it is at 0 K, whether or not that survives to this temperature.", "The force constants were fitted to the forces in 66 randomly displaced supercells, with Born charges found by perturbation theory with PBEsol+U, on the crystal as relaxed in that, with a U of 3.5 eV on Fe.", "The forces are those of the antiferromagnetic state that was calculated, at 0 K. Heat that the spins carry is left out, and so is their scattering of phonons. That scattering would lower the lattice's part, above all where the spins are disordered. In our test at 300 K, MnF₂, MnO and MnTe, and NiO and Fe₂O₃ with a U, came out at 0.7 to 1.4 times their measured conductivities, but Cr₂O₃ at 3.4 times.", "The strongest bonds set the cubic forces' share, which says little of a loosely held atom.", "The carriers' medians are weighted by the heat that each mode carries, and that of the free path needn't be the product of the other two. These medians follow whichever modes still carry the heat, so more scattering can raise them.", "Branches are counted from the lowest at each wavevector.", "The phonons' mesh has 405 wavevectors, and a listed mode's share of the heat is that of all its equivalent wavevectors together. The modes nearest Γ also stand for the longer waves that the mesh misses, so their shares, and those of the lowest frequencies, depend on the mesh.", "Tunnelling between branches is in the conductivity, and is left out of the shares of the heat and of the medians.", "An element's sites are numbered in the order in which the structure lists them.", "The heat capacity and the diffusivity too are the vibrations' alone.", "Wavevectors q are in the reciprocal axes of the conventional cell.", "The remaining notes are on the crystal's structure and ground state.", "In our tests on five chlorides and bromides, the gap in r²SCAN with a U was up to 1.5 eV too narrow. We have tested no fluoride, whose gap may be several eV too narrow.", "r²SCAN+U can choose the wrong magnetic order, or give one to a crystal that really has none."], "values": {"conductivity_W_per_m_K": 7.0, "conductivity_by_axis_W_per_m_K": {"a": 6.5, "b": 6.5, "c": 7.9}, "isotopically_pure_conductivity_W_per_m_K": 7.0, "conductivity_in_100_nm_grains_W_per_m_K": 5.4, "conductivity_by_axis_within_one_100_nm_grain_W_per_m_K": {"a": 5.0, "b": 5.0, "c": 6.1}, "frequency_below_which_heat_is_carried_in_100_nm_grains_cm-1": {"50%": 88, "90%": 198}, "percent_of_heat_by_the_lowest_three_branches_in_100_nm_grains": 49, "lattice_thermal_diffusivity_mm2_per_s": 2.3, "isochoric_heat_capacity_MJ_per_m3_K": 2.99, "heat_carriers": {"median_free_path_nm": 17, "median_speed_km_per_s": 2.7, "median_lifetime_ps": 5.3, "percent_of_heat_capacity_that_carries_half_the_heat": 1.8}, "frequency_below_which_heat_is_carried_cm-1": {"50%": 73, "90%": 188}, "percent_of_heat_by_frequency_cm-1": {"0 to 25": 5, "25 to 50": 27, "50 to 75": 19, "75 to 100": 16, "100 to 125": 9, "125 to 150": 7, "150 to 175": 4, "175 to 200": 5, "200 to 225": 2, "225 to 250": 2, "over 250": 4}, "percent_of_heat_by_branch": {"1": 27, "2": 18, "3": 14, "4": 4, "5": 3, "6": 3, "7 to 54": 31}, "modes_that_carry_the_most_heat": [{"branch": 1, "at": "q = (1/9, 0, 1/5)", "equivalent_wavevectors": 8, "frequency_cm-1": 27, "speed_km_per_s": 2.6, "lifetime_ps": 66, "percent_of_heat": 4.2}, {"branch": 3, "at": "q = (1/9, 0, 0)", "equivalent_wavevectors": 4, "frequency_cm-1": 42, "speed_km_per_s": 5.2, "lifetime_ps": 22, "percent_of_heat": 3.6}, {"branch": 3, "at": "q = (1/9, 0, 1/5)", "equivalent_wavevectors": 8, "frequency_cm-1": 61, "speed_km_per_s": 5.8, "lifetime_ps": 11, "percent_of_heat": 3.4}, {"branch": 3, "at": "q = (0, 0, 1/5)", "equivalent_wavevectors": 2, "frequency_cm-1": 44, "speed_km_per_s": 6.4, "lifetime_ps": 26, "percent_of_heat": 2.5}, {"branch": 2, "at": "q = (1/9, 0, 0)", "equivalent_wavevectors": 4, "frequency_cm-1": 34, "speed_km_per_s": 4.2, "lifetime_ps": 21, "percent_of_heat": 2.2}, {"branch": 1, "at": "q = (2/9, 1/9, 0)", "equivalent_wavevectors": 8, "frequency_cm-1": 46, "speed_km_per_s": 4.9, "lifetime_ps": 12, "percent_of_heat": 2.1}, {"branch": 2, "at": "q = (1/9, 0, 1/5)", "equivalent_wavevectors": 8, "frequency_cm-1": 38, "speed_km_per_s": 3.8, "lifetime_ps": 16, "percent_of_heat": 2.1}, {"branch": 1, "at": "q = (1/9, 0, 0)", "equivalent_wavevectors": 4, "frequency_cm-1": 22, "speed_km_per_s": 2.7, "lifetime_ps": 47, "percent_of_heat": 2.0}], "heat_capacity_weighted_anharmonic_linewidth_percent_of_frequency": 3.0, "cubic_forces_at_classical_thermal_displacements_percent_of_harmonic": 23, "four_phonon_percent_of_heat_carrying_phonons_scattering": 12, "tunnelling_percent_of_conductivity": 9}, "structure": {"cell": {"a": 4.701, "c": 9.768}, "sites": [["Zn", "2a", 0, 0, 0], ["Fe", "4e", 0, 0, 0.3336], ["F", "4f", 0.2987, 0.2987, 0], ["F", "8j", 0.3022, 0.3022, 0.3373]], "relaxed_in": "r²SCAN+U (U = 2.5 eV on Fe)", "starting_structure": "a calculated one from the Alexandria database"}, "ground_state": {"method": "r²SCAN+U", "program": "dft", "energy_above_hull_meV_per_atom": 4, "magnetic_order": "antiferromagnetic"}, "notes_on_the_results": {"notes": ["The conductivity would be 14% higher without four-phonon scattering, and unchanged in the relaxation-time approximation.", "Our own correction for the longest sound waves, which phono3py's mesh samples poorly, gives 10% of the conductivity.", "The grains' walls are taken to scatter every phonon. The conductivity in grains includes 0.64 W/(m K) of tunnelling, which was calculated again with the walls' scattering added to the modes' widths. The values by axis within one grain include tunnelling.", "Tunnelling isn't calculated again for the mean values without four-phonon scattering and with one isotope of each element, but is held at 0.64 W/(m K).", "By the fitted force constants, the lowest optical mode at Γ is 60 cm⁻¹, moving the atoms mostly perpendicular to c, with 100% of its kinetic energy on F (64% on F2 and 36% on F1); and the lowest mode of the waves that double the cell, at Z, is 47 cm⁻¹, moving the atoms mostly perpendicular to c, with 40% of its kinetic energy on Fe, 37% on F (25% on F2 and 12% on F1) and 23% on Zn. A mode can be low because its atoms are heavy, so these shares needn't show which atom is held most loosely.", "A separate calculation of its harmonic spectrum, by frozen waves, found no imaginary mode at its own wavevectors."]}, "run_times": {"this_property": ["Drawing of randomly displaced supercells: 2 s on 4 vCPUs (AMD EPYC).", "r²SCAN+U single point, 70 runs (spin-polarised): from 21 s (54 atoms, 2×2×2 k-mesh) to 2.5 min (90 atoms, 6 k-points) on 16 vCPUs, summing to 68 min.", "PBEsol+U single point, 5 runs (18 atoms, spin-polarised): from 10 s (32 k-points, light settings) to 32 s (192 k-points) on 4 vCPUs (AMD EPYC), summing to 83 s.", "PBEsol+U search for the lowest filling of the orbitals, 2 runs (18 atoms, 18 k-points, spin-polarised, light settings): 10 to 28 s each on 4 vCPUs (AMD EPYC).", "PBEsol+U relaxation (18 atoms, 75 k-points, spin-polarised, 5 steps): 13 s on 16 vCPUs (AMD EPYC).", "PBEsol+U single point with band energies (18 atoms, 192 k-points, bands at 58 k-points, spin-polarised): 37 s on 16 vCPUs (Intel Xeon).", "PBEsol+U single point with band energies (18 atoms, 192 k-points, bands at 3 k-points, spin-polarised): 32 s on 4 vCPUs (AMD EPYC).", "PBEsol+U DFPT permittivity and Born charges with their ground state (18 atoms, 64 k-points, 64-point k-mesh for the field's response in a reduced basis, spin-polarised): 2.5 min on 16 vCPUs (AMD EPYC).", "phono3py and FourPhonon, phonon Boltzmann transport with three-phonon scattering and randomly sampled four-phonon processes, after a fit of force constants to given forces (18 atoms, 405 three-phonon q-points): 2.6 min on 16 vCPUs (AMD EPYC).", "Together these used 20 vCPU-hours."]}}